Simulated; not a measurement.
{"formula": "MnIrSb6", "space_group": "C2/m", "property": "Mössbauer parameters", "of": {"nucleus": "121Sb"}, "method": {"name": "r²SCAN+rVV10", "program": "dft", "known_error": "In our tests its isomer shifts missed 16 measured ones by 0.5 mm/s on average, and its quadrupole couplings missed 83 measured ones of various elements, three of them Sb's, by 10% in the median."}, "notes": ["The parameters are for atoms at rest. Velocities are for the γ ray of 37.13 keV. The coupling is eQVzz, for the ground level's tabulated quadrupole moment Q of −543 mb (Stone, IAEA, INDC(NDS)-0833, 2021). A site's number counts its element's sites in the structure's order.", "The hyperfine field rests on the calculated magnetic order, leaves out its orbital and dipolar parts, and isn't given as a value. At Sb in Pd₂MnSb it was 15% too large (Phys. Rev. C 13, OSTI 7362589).", "The isomer shift is against InSb, from the density at the nucleus by a straight line that is fitted to the measured shifts of 16 sites. In our tests that line put InSb itself at +0.47 mm/s, and not at zero. How well it ranks similar crystals hasn't been tested.", "Spin–orbit coupling is left out, which can move the gradients at and beside Ir and Sb. In our tests it moved some heavy elements' by next to nothing, and Bi's in Bi₂Se₃ by over half.", "The gradients are those of the magnetic state, whose order, uneven filling of the orbitals or slight distortion can give a site a gradient or an asymmetry that the structure's symmetry forbids.", "Where the asymmetry is near 1, the signs and Vzz's axis say little.", "The remaining notes are on the crystal's structure and ground state.", "r²SCAN+rVV10 can give a metal moments that are too large, or that the real one lacks, and can choose the wrong order."], "structure": {"cell": {"a": 13.185, "b": 9.346, "c": 9.382, "beta": 134.73}, "sites": [["Mn", "4e", 0.25, 0.25, 0], ["Ir", "4f", 0.25, 0.25, 0.5], ["Sb", "4i", 0.154, 0, 0.8076], ["Sb", "4i", 0.1639, 0, 0.512], ["Sb", "8j", -0.001, 0.3464, 0.6583], ["Sb", "8j", 0.1535, 0.1597, 0.1563]], "relaxed_in": "r²SCAN+rVV10", "starting_structure": "a calculated one from the Alexandria database"}, "values": {"sites": {"Sb1": {"isomer_shift_mm_per_s": -0.43, "quadrupole_coupling_mm_per_s": 7.38, "Vzz_1e21_V_per_m2": -16.8, "asymmetry": 0.67, "Vzz_axis": "along b", "contact_hyperfine_field_T": null}, "Sb2": {"isomer_shift_mm_per_s": -0.53, "quadrupole_coupling_mm_per_s": 9.32, "Vzz_1e21_V_per_m2": -21.3, "asymmetry": 0.86, "Vzz_axis": "along b", "contact_hyperfine_field_T": null}, "Sb3": {"isomer_shift_mm_per_s": -0.67, "quadrupole_coupling_mm_per_s": 8.06, "Vzz_1e21_V_per_m2": -18.4, "asymmetry": 0.65, "Vzz_axis": "at 28° to its shortest bond (to Ir)", "contact_hyperfine_field_T": null}, "Sb4": {"isomer_shift_mm_per_s": -0.69, "quadrupole_coupling_mm_per_s": 8.26, "Vzz_1e21_V_per_m2": -18.8, "asymmetry": 0.65, "Vzz_axis": "along c", "contact_hyperfine_field_T": null}}, "mean_isomer_shift_mm_per_s": -0.61}, "ground_state": {"method": "r²SCAN+rVV10", "program": "dft", "energy_above_hull_meV_per_atom": 50, "magnetic_order": "antiferromagnetic"}, "notes_on_the_results": {"notes": ["At Sb1 the calculation gives a contact hyperfine field of zero.", "At Sb2 the calculation gives a contact hyperfine field of zero.", "At Sb3 the calculation gives a contact hyperfine field of size 23.7 T.", "At Sb4 the calculation gives a contact hyperfine field of size 26.4 T.", "By Löwdin's projections, Sb2's valence shell holds 1.70 s and 3.19 p electrons, of which the p orbital along the axis of Vzz holds 1.19 electrons, and the two across it 1.00 each on average; Sb3's valence shell holds 1.72 s and 3.34 p electrons, of which the p orbital along the axis of Vzz holds 1.23 electrons, and the two across it 1.05 each on average; Sb4's valence shell holds 1.72 s and 3.33 p electrons, of which the p orbital along the axis of Vzz holds 1.24 electrons, and the two across it 1.05 each on average. These counts move charge from anions to cations, so they compare only between sites with like neighbours, and to about 0.03 electron. In our tests an imbalance of under 0.2 electron followed the gradient poorly. In a few test crystals an s electron was worth about −19 mm/s of shift, and a p electron +1."]}, "run_times": {"this_property": ["r²SCAN+rVV10 single point with electric field gradients, 2 runs (16 atoms, spin-polarised): 4.0 min (6×6×6 k-mesh) and 7.0 min (500 k-points) on 16 vCPUs (Intel Xeon).", "r²SCAN+rVV10 single point (16 atoms, 6×6×6 k-mesh, spin-polarised): 4.3 min on 16 vCPUs (AMD EPYC).", "Together these used 4.1 vCPU-hours."]}}